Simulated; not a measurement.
{"formula": "Ba3Th2PuN6", "space_group": "C2/m", "property": "relaxed structure and formation energy", "method": {"name": "r²SCAN", "program": "dft", "known_error": "On compounds of Pa to Cm in our tests, with or without rVV10, it missed over 50 measured formation enthalpies by 0.07 to 0.08 eV per atom and 147 volumes by 2.2% on average."}, "notes": ["A learned potential took the relaxation's first steps, and DFT finished it. No distortion of lower symmetry was looked for, except any that an order of spins or orbitals brings, so the crystal may be unstable against one.", "The values with spin–orbit coupling rest on a further run, with no atom moved and the spins started along c. All the others leave it out. With Pa to Cm we haven't tested the coupling's effect on the formation energy against measurement, and it can differ much between functionals and between programs.", "The hull is built from a list of measured and predicted phases of these elements, in the same method. Most of those were relaxed by a learned potential and then loosely by DFT, which in a few left the potential's cell as it was.", "In our tests the cohesive energies of Th to Cm missed by up to 1 eV per atom.", "The density takes Pu's mass number as 244.", "A label such as Ba1 counts that element's sites, in the structure's order.", "The formation energy is relative to bcc Ba, fcc Th, distorted δ-Pu (not its usual form, antiferromagnetic in r²SCAN, unlike the real metal) and N₂ molecules.", "Our list of phases has no other structure of this formula, so none was compared.", "A partly filled 5f shell has several states in r²SCAN, and a calculation can end in one that is up to 0.1 eV per atom above the lowest, with another gap and another ranking of the magnetic orders. In our tests, r²SCAN's volumes for metals with moments on plutonium ran from 6% too small to 10% too large.", "The moments on plutonium are the spins alone, without the orbital moment, which opposes the spin and is usually as large or larger. The real moments on plutonium, and their order, may be quite different, and in many such metals they vanish.", "Thorium and plutonium have no stable isotopes, so this crystal is radioactive.", "r²SCAN can give a metal moments that are too large, or that the real one lacks, and can choose the wrong order."], "caution": "Some of these results are doubtful; see the notes after them.", "values": {"formation_energy_eV_per_atom": -1.302, "energy_above_hull_meV_per_atom": 47, "cohesive_energy_eV_per_atom": 5.47, "band_gap_eV": 0.0, "states_at_fermi_level_per_eV_per_atom": 0.014, "unenhanced_sommerfeld_coefficient_mJ_per_K2_per_mol_of_atoms": 0.03, "density_g_per_cm3": 8.64, "volume_Å3_per_atom": 19.28, "magnetic_order": "ferromagnetic", "kind_of_order_is_decided_in_this_method": false, "net_moment_μB_per_formula_unit": 4.0, "formation_energy_with_spin_orbit_eV_per_atom": -1.319, "band_gap_with_spin_orbit_eV": 0.0, "states_at_fermi_level_with_spin_orbit_per_eV_per_atom": 0.04, "dimensions_of_bonding": 3, "is_polar": false, "nearest_neighbours_Å": {"Pu–N": 2.42, "Th–N": 2.5, "Ba–N": 2.87}, "neighbours": {"Ba1": "6 N (4 at 2.90 and 2 at 2.96 Å) [BaN₆ octahedron, angles 77 to 103°]", "Ba2": "6 N (2 at 2.87, 2 at 2.90 and 2 at 3.00 Å) [BaN₆ octahedron, angles 78 to 102°]", "Th": "6 N (2 at 2.50 and 4 at 2.51 Å), 3 Pu at 3.73 Å and 3 Th at 3.73 Å [ThN₆ octahedron, angles 80 to 98°]", "Pu": "6 N (4 at 2.42 and 2 at 2.44 Å) and 6 Th at 3.73 Å [PuN₆ octahedron, angles 83 to 97°]", "N1": "1 Pu at 2.44 Å, 2 Th at 2.51 Å and 3 Ba (2 at 2.87 and 1 at 2.96 Å)", "N2": "1 Pu at 2.42 Å, 2 Th at 2.50 and 2.51 Å and 3 Ba (2 at 2.90 and 1 at 3.00 Å)"}, "shortest_distances_of_other_pairs_Å": {"Ba–Ba": 3.65, "Ba–Pu": 3.84, "Ba–Th": 3.86}, "lowest_mixture_of_other_formulas": [{"formula": "BaThN2", "space_group": "P6_3/mmc", "share_of_atoms": 0.667, "formation_energy_eV_per_atom": -1.425, "structure_is_from": "the Materials Project"}, {"formula": "BaPuN2", "space_group": "P6_3/mmc", "share_of_atoms": 0.333, "formation_energy_eV_per_atom": -1.197, "structure_is_by_analogy": true}], "energy_above_that_mixture_meV_per_atom": 47}, "structure": {"cell": {"a": 6.462, "b": 11.187, "c": 6.752, "beta": 108.54}, "sites": [["Ba", "2a", 0, 0, 0], ["Ba", "4g", 0, 0.337, 0], ["Th", "4h", 0, 0.1669, 0.5], ["Pu", "2d", 0, 0.5, 0.5], ["N", "4i", 0.2389, 0, 0.6925], ["N", "8j", 0.225, 0.3385, 0.691]], "relaxed_in": "r²SCAN", "before_relaxation": {"source": "a calculated one from the Alexandria database", "space_group": "C2/m", "cell": {"a": 6.451, "b": 11.135, "c": 6.783, "beta": 108.51}, "sites": [["Ba", "2a", 0, 0, 0], ["Ba", "4g", 0, 0.3342, 0], ["Th", "4h", 0, 0.1661, 0.5], ["Pu", "2d", 0, 0.5, 0.5], ["N", "4i", 0.2434, 0, 0.6869], ["N", "8j", 0.216, 0.3444, 0.6798]]}}, "notes_on_the_results": {"notes": ["The states at the Fermi level are averaged over about 0.1 eV. The mesh of k-points doesn't resolve so few, so they and the Sommerfeld coefficient are only rough.", "Through its 6 N, each Ba shares edges with 6 Ba, 4 Th and 2 Pu, and corners with 4 Th and 2 Pu. Through its 6 N, Th shares edges with 6 Ba, 3 Th and 3 Pu, and corners with 6 Ba. Through its 6 N, Pu shares edges with 6 Ba and 6 Th, and corners with 6 Ba.", "The magnetic order is undecided, since the lowest states are too close to rank with confidence.", "The gap depends on the order: in r²SCAN and on the same k-points, another state, with opposed spins and no net moment, has a gap of 0.26 eV.", "Any gap is under 0.05 eV, as the valence and conduction bands touch or nearly do. They are at most 0.04 eV apart. DFT can miss strong correlation in the 5f bands of plutonium, so the real states at the Fermi level may be quite different.", "With spin–orbit coupling any gap is at most 0.04 eV.", "Its bands, in r²SCAN, touch or overlap only slightly, and that functional can close a real gap."]}, "run_times": {"relaxation_and_ground_state": ["The learned potential PET-OMat, first guess at the structure, which DFT may not use (12 atoms): 9 s on 4 vCPUs (AMD EPYC).", "r²SCAN single point (12 atoms, 36 k-points, spin-polarised): 65 s on 4 vCPUs (Intel Xeon).", "r²SCAN single point, 10 runs (spin-polarised): from 32 s (12 atoms, 192 k-points, light settings) to 2.6 min (12 atoms, 8×8×8 k-mesh) on 16 vCPUs, summing to 17 min.", "r²SCAN relaxation (12 atoms, 180 k-points, spin-polarised, 9 steps): 3.2 min on 16 vCPUs (Intel Xeon).", "r²SCAN single point with band energies, 5 runs (12 atoms, 8×8×8 k-mesh, spin-polarised): from 52 s (bands at 15 k-points) to 2.4 min (bands at 27 k-points) on 16 vCPUs, summing to 9.1 min.", "r²SCAN single point with density of states (12 atoms, 84 k-points, 672-point k-mesh for the density of states, spin-polarised): 67 s on 16 vCPUs (Intel Xeon).", "r²SCAN+SOC single point with density of states (12 atoms, 84 k-points, 672-point k-mesh for the density of states): 4.9 min on 16 vCPUs (Intel Xeon).", "r²SCAN+SOC single point with band energies (12 atoms, 84 k-points, bands at 13 k-points): 2.2 min on 16 vCPUs (Intel Xeon).", "Together these used 10 vCPU-hours."]}}